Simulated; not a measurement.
{"formula": "CoP", "space_group": "Pnma", "property": "magnetic ground state among collinear orders", "method": {"name": "r²SCAN", "program": "dft", "known_error": "On metals of V to Ni other than oxides and halides in our tests, it told rightly whether a magnet has a net moment or is an antiferromagnet in 82 of 96, made strong magnets' net moments 14% too large on average, and gave moments to 13 of 22 that have no magnetic order."}, "notes": ["The moments are spins alone, and a site's is that within a sphere whose radius is about 0.4 of its atom's shortest bond.", "The polarisation is averaged over about 0.1 eV.", "Moments that are too large can reverse the polarisation's sign, as they do in iron.", "In our tests r²SCAN made most magnetic metals' net moments too large, a few by over half. A weak moment can be several times too large, and even a large one may not be real."], "caution": "Some of these results are doubtful; see the notes after them.", "values": {"magnetic_order": "ferromagnetic", "kind_of_order_is_decided_in_this_method": true, "net_moment_μB_per_formula_unit": 0.29, "magnetisation_T": 0.15, "site_moments_μB": {"Co": 0.31}, "spin_polarisation_at_fermi_level_percent": 53, "list_of_orders": [{"order": "parallel spins", "energy_meV_per_magnetic_atom": 0}, {"order": "spins opposed in none of the Co–Co pairs at 2.56 Å, half at 2.77 Å and all at 5.55 Å", "energy_meV_per_magnetic_atom": 8.3}, {"order": "spins opposed in none of the Co–Co pairs at 2.56 Å, half at 2.77 Å and none at 5.55 Å", "energy_meV_per_magnetic_atom": 10.0}, {"order": "spins opposed in half of the Co–Co pairs at 2.56 Å, none at 2.77 Å and none at 5.55 Å", "energy_meV_per_magnetic_atom": 12.0}]}, "structure": {"cell": {"a": 5.004, "b": 3.259, "c": 5.546}, "sites": [["Co", "4c", -0.0016, 0.25, 0.2014], ["P", "4c", 0.1923, 0.25, 0.581]], "relaxed_in": "r²SCAN", "starting_structure": "a measured one from the Crystallography Open Database"}, "measured": ["Measurements find no magnetic order, down to liquid-helium temperatures, by magnetic susceptibility (Campbell et al., Crystals, 2026)."], "ground_state": {"method": "r²SCAN", "program": "dft", "energy_above_hull_meV_per_atom": 0}, "notes_on_the_results": {"notes": ["By their coarse meshes of k-points, the list's energies can be several meV off.", "Learned potentials relaxed some other structures of this formula and put them higher, and DFT didn't calculate them, so one may still be lower.", "DFT often gives a metal weak moments that the real one lacks, so this one's may not be real.", "This is the lowest state found from 14 collinear starts. The list's distances and energies, per Co, are from rougher runs with fewer k-points, on the structure relaxed from parallel spins. With the two compared states relaxed and with the full k-points, the best other state lies 6.8 meV per Co higher. The list leaves out the state without moments, which lies at +14.9."]}}